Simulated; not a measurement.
{"formula": "Pb2O3", "space_group": "R-3", "property": "infrared spectrum", "method": {"name": "r²SCAN, from the harmonic vibrations at Γ and the Born charges", "program": "dft", "known_error": "In our tests of r²SCAN on 200 measured infrared and Raman lines of 41 crystals, half of the frequencies were within 1.6% and nine in ten within 7%, soft ones worst, but no intensity was compared with a measurement."}, "notes": ["By symmetry, the optical modes are 5Ag + 5Eg, seen in Raman spectra alone; and 4Au + 4Eu, seen in infrared spectra alone.", "Only a few kinds of bond are examined in naming a mode's motion, so it may also stretch others.", "The lines are at their harmonic, transverse frequencies. Stability away from Γ wasn't calculated. Intensities are areas, averaged over directions and for a mole of the formula as it's written. A relative one has the largest as 100, and is null where symmetry forbids the line. Brackets give the direction of the field that is absorbed. Only the main shares of the kinetic energy are given.", "The values leave out spin–orbit coupling.", "The remaining notes are on the crystal's structure and ground state.", "The gap in r²SCAN is typically 20 to 30% too narrow, by our tests."], "caution": "The crystal's structure or ground state is in some doubt; see the notes after the results.", "values": {"infrared_active_lines": 8, "strongest_line_cm-1": 409, "its_intensity_km_per_mol": 1335, "total_intensity_km_per_mol": 3832, "highest_polar_longitudinal_frequency_cm-1": 541, "lines": [{"frequency_cm-1": 79, "symmetry": "Ag", "relative_intensity": null, "raman_active": true, "kinetic_energy": "Pb 97%"}, {"frequency_cm-1": 83, "symmetry": "Eg", "relative_intensity": null, "raman_active": true, "kinetic_energy": "Pb 96%"}, {"frequency_cm-1": 96, "symmetry": "Ag", "relative_intensity": null, "raman_active": true, "kinetic_energy": "Pb 99%"}, {"frequency_cm-1": 100, "symmetry": "Au (∥ c)", "relative_intensity": 4, "raman_active": false, "kinetic_energy": "Pb 78%, O 22%"}, {"frequency_cm-1": 114, "symmetry": "Eu (⊥ c)", "relative_intensity": 2, "raman_active": false, "kinetic_energy": "Pb 97%"}, {"frequency_cm-1": 145, "symmetry": "Eg", "relative_intensity": null, "raman_active": true, "kinetic_energy": "O 53%, Pb 47%"}, {"frequency_cm-1": 205, "symmetry": "Eg", "relative_intensity": null, "raman_active": true, "kinetic_energy": "Pb 55%, O 45%"}, {"frequency_cm-1": 222, "symmetry": "Eu (⊥ c)", "relative_intensity": 47, "raman_active": false, "kinetic_energy": "O 94%"}, {"frequency_cm-1": 249, "symmetry": "Au (∥ c)", "relative_intensity": 4, "raman_active": false, "kinetic_energy": "O 74%, Pb 26%"}, {"frequency_cm-1": 256, "symmetry": "Ag", "relative_intensity": null, "raman_active": true, "kinetic_energy": "O 100%"}, {"frequency_cm-1": 365, "symmetry": "Eg", "relative_intensity": null, "raman_active": true, "kinetic_energy": "O 100%", "motion": "stretches Pb–O"}, {"frequency_cm-1": 379, "symmetry": "Eu (⊥ c)", "relative_intensity": 72, "raman_active": false, "kinetic_energy": "O 98%", "motion": "stretches Pb–O"}, {"frequency_cm-1": 409, "symmetry": "Eu (⊥ c)", "relative_intensity": 100, "raman_active": false, "kinetic_energy": "O 94%", "motion": "stretches Pb–O"}, {"frequency_cm-1": 434, "symmetry": "Ag", "relative_intensity": null, "raman_active": true, "kinetic_energy": "O 97%", "motion": "stretches Pb–O"}, {"frequency_cm-1": 443, "symmetry": "Au (∥ c)", "relative_intensity": 59, "raman_active": false, "kinetic_energy": "O 93%", "motion": "stretches Pb–O"}, {"frequency_cm-1": 490, "symmetry": "Eg", "relative_intensity": null, "raman_active": true, "kinetic_energy": "O 98%", "motion": "stretches Pb–O"}, {"frequency_cm-1": 493, "symmetry": "Au (∥ c)", "relative_intensity": 0, "raman_active": false, "kinetic_energy": "O 100%", "motion": "stretches Pb–O"}, {"frequency_cm-1": 557, "symmetry": "Ag", "relative_intensity": null, "raman_active": true, "kinetic_energy": "O 99%", "motion": "stretches Pb–O"}]}, "structure": {"cell": {"a": 5.693, "c": 19.052}, "sites": [["Pb", "6c", 0, 0, 0.1173], ["Pb", "6c", 0, 0, 0.3356], ["O", "18f", 0.0042, 0.3578, 0.938]], "relaxed_in": "r²SCAN", "starting_structure": "a calculated one from the Open Quantum Materials Database"}, "ground_state": {"method": "r²SCAN", "program": "dft", "energy_above_hull_meV_per_atom": 30, "magnetic_order": "none"}, "notes_on_the_results": {"notes": ["The Born charges, as means over directions and each element's atoms, are 3.51 for Pb and −2.34 for O. A line's dipole needn't follow from the mean Born charges, since their principal values run from 2.62 to 4.69 for Pb and from −3.49 to −1.25 for O.", "The remaining notes are on the crystal's structure and ground state.", "Another structure of this formula, one from the Materials Project in space group P2_1/c, lies 21 meV per atom below the crystal."]}, "run_times": {"this_property": ["r²SCAN DFPT Γ-point phonons, permittivity and Born charges with their ground state (10 atoms, 98 k-points, further k-points of its own for the field's response): 25 s on 16 vCPUs (AMD EPYC)."]}}